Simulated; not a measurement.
{"formula": "V", "space_group": "Im-3m", "property": "sound speeds, the Debye temperature, and rough estimates of the thermal conductivity", "method": {"name": "Christoffel's equation for sound, starting from the crystal as relaxed in r²SCAN+D4", "program": "dft", "run_in": "r²SCAN+D4", "by_quantity": ["Debye temperature, longitudinal speed of sound, transverse speed of sound: r²SCAN+D4, from the elastic constants"], "in_general": "The elastic constants, from strained cells in the ground state's own method, give the speeds and the Debye temperature. Cahill's model gives the conductivity of a glass, and Slack's formula a rough one for the crystal, with no scattering calculated and the anharmonicity guessed from Poisson's ratio. In our test on 51 measured crystals, with r²SCAN's elastic constants, Slack's was typically off by a factor of 2.6, either way. The ground state's own program gives the stresses. Our own scripts fit the elastic constants to them, and apply the published formulas."}, "structure": {"cell": {"a": 2.976}, "sites": [["V", "2a", 0, 0, 0]], "relaxed_in": "r²SCAN+D4", "starting_structure": "a measured one from the Crystallography Open Database"}, "values": {"longitudinal_sound_speed_of_a_polycrystal_in_km/s": 6.07, "shear_sound_speed_of_a_polycrystal_in_km/s": 2.15, "Debye_mean_of_the_sound_speeds_in_km/s": 2.34, "highest_sound_speed_in_any_direction_in_km/s": 6.65, "lowest_sound_speed_in_any_direction_in_km/s": 1.6, "acoustic_impedance_of_a_polycrystal_in_MRayl": 38.9, "Debye_temperature_from_the_elastic_constants_in_K": 295, "least_lattice_thermal_conductivity_at_300_K_by_Cahill's_model_in_W/(m_K)": 0.88, "lattice_thermal_conductivity_at_300_K_by_Slack's_formula_in_W/(m_K)": null}, "notes_on_the_results": {"notes": ["Sound, from the elastic constants by the DFT code's r²SCAN+D4: in a polycrystal 6.07 km/s lengthwise and 2.15 in shear, from a bulk modulus of 197 GPa, a shear modulus of 29.6 GPa and a density of 6.42 g/cm³. Its acoustic impedance is 38.9 MRayl.", "The three waves' speeds in km/s are 6.65, 1.60 and 1.60 along a. Over all directions they range from 1.60 to 6.65.", "Debye temperature: 295 K, from a mean speed of 2.34 km/s, which is over the single crystal's directions and weights the slowest waves most.", "Cahill's model gives 0.88 W/(m K) at 300 K for the conductivity that its lattice would have as a glass, which is roughly the least that it could have.", "In r²SCAN+D4 it is a metal, whose electrons carry and scatter heat, so Slack's estimate is left out.", "A scan of these strained cells with the program dftd4 found no sharp step in D4."]}, "run_times": {"this_calculation": ["r²SCAN+D4 relaxation in a fixed cell for the elastic constants, 2 runs (1 atom, 32×32×32 k-mesh, 1 step): 6 s each on 16 vCPUs (AMD EPYC).", "r²SCAN+D4 relaxation in a fixed cell for the elastic constants (1 atom, 32×32×32 k-mesh, 1 step): 4 s on 4 vCPUs (AMD EPYC).", "dftd4, D4 dispersion coefficients under strain (1 atom): 1 s on 4 vCPUs (AMD EPYC).", "Together these used 3.5 vCPU-minutes."]}}